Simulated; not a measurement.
{"series": "a proton's hop in amorphous InGaZnO₄, towards the channel's middle, in a stack of amorphous Al₂O₃ on amorphous InGaZnO₄, by its depth at interface 2, amorphous InGaZnO₄ over amorphous Al₂O₃", "what_changes": "its depth, and with it the local bonds and strain, which differ from site to site", "about": "These values are gathered from the members' own records, and the series may have further members that aren't given here. A pair of members is compared in the methods that have both. The methods disagree on it if two put it in opposite orders, each by more than any stated margin, and it's otherwise too close to tell if one is within that margin. Signs are counted likewise. A percentage is null where the mean size is within the margin. Agreement between methods doesn't show that they're right.", "quantities": [{"quantity": "the barrier from the start, in eV", "methods_and_checks": ["Plane-wave PAW DFT, with waves that fade out about a cutoff of 510 eV and end at 561, the one k-point (¼, ¼, ¼) and 0.01 eV of Gaussian smearing. A learned potential proposed each route, and r²SCAN and HSE06 each relaxed its ends and its elastic band, unless a member's note says otherwise. The other hybrids are single points on HSE06's path, and the other functionals on r²SCAN's. Each member has its own lowest route, so the partner atoms can differ, as well as what the series changes. A route has a start and an end. Each is this route's own local minimum, with the reactants or the products side by side, and their lowest form can lie well under it. Against 10 measured activation energies of H₂'s reaction with dangling bonds and of the H's loss, with zero-point terms, HSE06 was 0.35 eV off on average (16% of their size). That missed our marks, but beat predicting no change between like cases. The others' mean misses were: HISS 0.36 eV (17%), r²SCAN 0.39 eV (18%). At the Si and Ge of a channel, its barriers counted from H₂ in the gas were on average 0.33 eV too low (21%), and its energies to free an H atom 0.48 eV too high (18%). Some of the measured barriers count from H₂ dissolved in the oxide, which could move that first error by 0.1 eV (6%) either way. Those are all in Si, SiGe, SiC or SiO₂, and no other material's, passivant's or step's energy was checked."], "members": [{"member": "at a depth of 0.7 Å (O135, which was bonded to one Al, one Ga and one In)", "note": "In r²SCAN another route's end, with the products placed otherwise, lies 0.33 eV under this one's, so the barrier from there is that much higher. The two paths differ in whether In34–O121 changes, so some of the functionals' spread may come from that.", "HSE06": 0.27, "HISS": 0.32, "r²SCAN": 0.25}, {"member": "at a depth of 1.6 Å (O109, which was bonded to two In and two Zn)", "note": "In HSE06 and r²SCAN the program warned that an end may lie above its minimum, which would make the barrier from it too low. In HSE06 and r²SCAN an atom over 5 Å away moves by over 0.4 Å between the ends, so the energies may include a change in the stack itself. In r²SCAN another route's start, with the reactants placed otherwise, lies 0.49 eV under this one's, so the barrier from there is that much higher. In r²SCAN another route's end, with the products placed otherwise, lies 0.30 eV under this one's, so the barrier from there is that much higher. The two paths differ in whether In22–O65, In25–O117, In37–O100, In39–O72 and In37–O218 change, so some of the functionals' spread may come from that.", "HSE06": 0.05, "HISS": 0.12, "r²SCAN": 0.04}, {"member": "at a depth of 2.5 Å (O76, which was bonded to two In, one Ga and one Zn)", "note": "The two paths differ in whether Zn48–O76 changes, so some of the functionals' spread may come from that.", "HSE06": 0.13, "HISS": 0.21, "r²SCAN": 0.12}, {"member": "at a depth of 3.9 Å (O238, which was bonded to three Ga and one Zn)", "note": "In HSE06 and r²SCAN an atom over 5 Å away moves by over 0.4 Å between the ends, so the energies may include a change in the stack itself. In r²SCAN another route's start, with the reactants placed otherwise, lies 0.16 eV under this one's, so the barrier from there is that much higher. In r²SCAN another route's end, with the products placed otherwise, lies 0.22 eV under this one's, so the barrier from there is that much higher.", "HSE06": 0.21, "HISS": 0.25, "r²SCAN": 0.17}, {"member": "at a depth of 6.6 Å (O95, which was bonded to two Ga, one In and one Zn)", "note": "In HSE06 and r²SCAN an atom over 5 Å away moves by over 0.4 Å between the ends, so the energies may include a change in the stack itself. In r²SCAN another route's end, with the products placed otherwise, lies 0.09 eV under this one's, so the barrier from there is that much higher. The two paths differ in whether In29–O263 changes, so some of the functionals' spread may come from that.", "HSE06": 1.37, "HISS": 1.59, "r²SCAN": 1.24}], "agreement": {"margin": 0.05, "all methods": {"on_each_member's_sign": {"agree": 4, "disagree": 0, "too_close_to_tell": 1}, "on_each_pair's_order": {"agree": 9, "disagree": 0, "too_close_to_tell": 1}}, "HISS against HSE06": {"on_each_member's_sign": {"agree": 4, "disagree": 0, "too_close_to_tell": 1}, "on_each_pair's_order": {"agree": 9, "disagree": 0, "too_close_to_tell": 1}, "mean_difference": 0.092, "mean_absolute_difference_as_percent_of_the_mean_size": 22.7, "mean_absolute_difference_in_changes_between_members_as_percent_of_their_mean_size": 14.0}, "r²SCAN against HSE06": {"on_each_member's_sign": {"agree": 4, "disagree": 0, "too_close_to_tell": 1}, "on_each_pair's_order": {"agree": 9, "disagree": 0, "too_close_to_tell": 1}, "mean_difference": -0.042, "mean_absolute_difference_as_percent_of_the_mean_size": 10.3, "mean_absolute_difference_in_changes_between_members_as_percent_of_their_mean_size": 9.7}}}, {"quantity": "the reverse barrier, in eV", "methods_and_checks": ["Plane-wave PAW DFT, with waves that fade out about a cutoff of 510 eV and end at 561, the one k-point (¼, ¼, ¼) and 0.01 eV of Gaussian smearing. A learned potential proposed each route, and r²SCAN and HSE06 each relaxed its ends and its elastic band, unless a member's note says otherwise. The other hybrids are single points on HSE06's path, and the other functionals on r²SCAN's. Each member has its own lowest route, so the partner atoms can differ, as well as what the series changes. A route has a start and an end. Each is this route's own local minimum, with the reactants or the products side by side, and their lowest form can lie well under it. Against 10 measured activation energies of H₂'s reaction with dangling bonds and of the H's loss, with zero-point terms, HSE06 was 0.35 eV off on average (16% of their size). That missed our marks, but beat predicting no change between like cases. The others' mean misses were: HISS 0.36 eV (17%), r²SCAN 0.39 eV (18%). At the Si and Ge of a channel, its barriers counted from H₂ in the gas were on average 0.33 eV too low (21%), and its energies to free an H atom 0.48 eV too high (18%). Some of the measured barriers count from H₂ dissolved in the oxide, which could move that first error by 0.1 eV (6%) either way. Those are all in Si, SiGe, SiC or SiO₂, and no other material's, passivant's or step's energy was checked."], "members": [{"member": "at a depth of 0.7 Å (O135, which was bonded to one Al, one Ga and one In)", "note": "In r²SCAN another route's end, with the products placed otherwise, lies 0.33 eV under this one's, so the barrier from there is that much higher. The two paths differ in whether In34–O121 changes, so some of the functionals' spread may come from that.", "HSE06": 0.17, "HISS": 0.24, "r²SCAN": 0.1}, {"member": "at a depth of 1.6 Å (O109, which was bonded to two In and two Zn)", "note": "In HSE06 and r²SCAN the program warned that an end may lie above its minimum, which would make the barrier from it too low. In HSE06 and r²SCAN an atom over 5 Å away moves by over 0.4 Å between the ends, so the energies may include a change in the stack itself. In r²SCAN another route's start, with the reactants placed otherwise, lies 0.49 eV under this one's, so the barrier from there is that much higher. In r²SCAN another route's end, with the products placed otherwise, lies 0.30 eV under this one's, so the barrier from there is that much higher. The two paths differ in whether In22–O65, In25–O117, In37–O100, In39–O72 and In37–O218 change, so some of the functionals' spread may come from that.", "HSE06": 0.48, "HISS": 0.53, "r²SCAN": 0.46}, {"member": "at a depth of 2.5 Å (O76, which was bonded to two In, one Ga and one Zn)", "note": "The two paths differ in whether Zn48–O76 changes, so some of the functionals' spread may come from that.", "HSE06": 0.59, "HISS": 0.7, "r²SCAN": 0.57}, {"member": "at a depth of 3.9 Å (O238, which was bonded to three Ga and one Zn)", "note": "In HSE06 and r²SCAN an atom over 5 Å away moves by over 0.4 Å between the ends, so the energies may include a change in the stack itself. In r²SCAN another route's start, with the reactants placed otherwise, lies 0.16 eV under this one's, so the barrier from there is that much higher. In r²SCAN another route's end, with the products placed otherwise, lies 0.22 eV under this one's, so the barrier from there is that much higher.", "HSE06": 0.74, "HISS": 0.82, "r²SCAN": 0.73}, {"member": "at a depth of 6.6 Å (O95, which was bonded to two Ga, one In and one Zn)", "note": "In HSE06 and r²SCAN an atom over 5 Å away moves by over 0.4 Å between the ends, so the energies may include a change in the stack itself. In r²SCAN another route's end, with the products placed otherwise, lies 0.09 eV under this one's, so the barrier from there is that much higher. The two paths differ in whether In29–O263 changes, so some of the functionals' spread may come from that.", "HSE06": 0.7, "HISS": 0.77, "r²SCAN": 0.59}], "agreement": {"margin": 0.05, "all methods": {"on_each_member's_sign": {"agree": 5, "disagree": 0}, "on_each_pair's_order": {"agree": 8, "disagree": 0, "too_close_to_tell": 2}}, "HISS against HSE06": {"on_each_member's_sign": {"agree": 5, "disagree": 0}, "on_each_pair's_order": {"agree": 9, "disagree": 0, "too_close_to_tell": 1}, "mean_difference": 0.076, "mean_absolute_difference_as_percent_of_the_mean_size": 14.2, "mean_absolute_difference_in_changes_between_members_as_percent_of_their_mean_size": 9.6}, "r²SCAN against HSE06": {"on_each_member's_sign": {"agree": 5, "disagree": 0}, "on_each_pair's_order": {"agree": 8, "disagree": 0, "too_close_to_tell": 2}, "mean_difference": -0.046, "mean_absolute_difference_as_percent_of_the_mean_size": 8.6, "mean_absolute_difference_in_changes_between_members_as_percent_of_their_mean_size": 18.4}}}, {"quantity": "the reaction energy, in eV", "methods_and_checks": ["Plane-wave PAW DFT, with waves that fade out about a cutoff of 510 eV and end at 561, the one k-point (¼, ¼, ¼) and 0.01 eV of Gaussian smearing. A learned potential proposed each route, and r²SCAN and HSE06 each relaxed its ends and its elastic band, unless a member's note says otherwise. The other hybrids are single points on HSE06's path, and the other functionals on r²SCAN's. Each member has its own lowest route, so the partner atoms can differ, as well as what the series changes. A route has a start and an end. Each is this route's own local minimum, with the reactants or the products side by side, and their lowest form can lie well under it. Against 10 measured activation energies of H₂'s reaction with dangling bonds and of the H's loss, with zero-point terms, HSE06 was 0.35 eV off on average (16% of their size). That missed our marks, but beat predicting no change between like cases. The others' mean misses were: HISS 0.36 eV (17%), r²SCAN 0.39 eV (18%). At the Si and Ge of a channel, its barriers counted from H₂ in the gas were on average 0.33 eV too low (21%), and its energies to free an H atom 0.48 eV too high (18%). Some of the measured barriers count from H₂ dissolved in the oxide, which could move that first error by 0.1 eV (6%) either way. Those are all in Si, SiGe, SiC or SiO₂, and no other material's, passivant's or step's energy was checked."], "members": [{"member": "at a depth of 0.7 Å (O135, which was bonded to one Al, one Ga and one In)", "note": "In r²SCAN another route's end, with the products placed otherwise, lies 0.33 eV under this one's, so the barrier from there is that much higher. The two paths differ in whether In34–O121 changes, so some of the functionals' spread may come from that.", "HSE06": 0.1, "HISS": 0.08, "r²SCAN": 0.15}, {"member": "at a depth of 1.6 Å (O109, which was bonded to two In and two Zn)", "note": "In HSE06 and r²SCAN the program warned that an end may lie above its minimum, which would make the barrier from it too low. In HSE06 and r²SCAN an atom over 5 Å away moves by over 0.4 Å between the ends, so the energies may include a change in the stack itself. In r²SCAN another route's start, with the reactants placed otherwise, lies 0.49 eV under this one's, so the barrier from there is that much higher. In r²SCAN another route's end, with the products placed otherwise, lies 0.30 eV under this one's, so the barrier from there is that much higher. The two paths differ in whether In22–O65, In25–O117, In37–O100, In39–O72 and In37–O218 change, so some of the functionals' spread may come from that.", "HSE06": -0.43, "HISS": -0.41, "r²SCAN": -0.42}, {"member": "at a depth of 2.5 Å (O76, which was bonded to two In, one Ga and one Zn)", "note": "The two paths differ in whether Zn48–O76 changes, so some of the functionals' spread may come from that.", "HSE06": -0.46, "HISS": -0.49, "r²SCAN": -0.45}, {"member": "at a depth of 3.9 Å (O238, which was bonded to three Ga and one Zn)", "note": "In HSE06 and r²SCAN an atom over 5 Å away moves by over 0.4 Å between the ends, so the energies may include a change in the stack itself. In r²SCAN another route's start, with the reactants placed otherwise, lies 0.16 eV under this one's, so the barrier from there is that much higher. In r²SCAN another route's end, with the products placed otherwise, lies 0.22 eV under this one's, so the barrier from there is that much higher.", "HSE06": -0.53, "HISS": -0.58, "r²SCAN": -0.57}, {"member": "at a depth of 6.6 Å (O95, which was bonded to two Ga, one In and one Zn)", "note": "In HSE06 and r²SCAN an atom over 5 Å away moves by over 0.4 Å between the ends, so the energies may include a change in the stack itself. In r²SCAN another route's end, with the products placed otherwise, lies 0.09 eV under this one's, so the barrier from there is that much higher. The two paths differ in whether In29–O263 changes, so some of the functionals' spread may come from that.", "HSE06": 0.67, "HISS": 0.81, "r²SCAN": 0.65}], "agreement": {"margin": 0.05, "all methods": {"on_each_member's_sign": {"agree": 5, "disagree": 0}, "on_each_pair's_order": {"agree": 9, "disagree": 0, "too_close_to_tell": 1}}, "HISS against HSE06": {"on_each_member's_sign": {"agree": 5, "disagree": 0}, "on_each_pair's_order": {"agree": 9, "disagree": 0, "too_close_to_tell": 1}, "mean_difference": 0.012, "mean_absolute_difference_as_percent_of_the_mean_size": 11.9, "mean_absolute_difference_in_changes_between_members_as_percent_of_their_mean_size": 14.5}, "r²SCAN against HSE06": {"on_each_member's_sign": {"agree": 5, "disagree": 0}, "on_each_pair's_order": {"agree": 9, "disagree": 0, "too_close_to_tell": 1}, "mean_difference": 0.002, "mean_absolute_difference_as_percent_of_the_mean_size": 5.9, "mean_absolute_difference_in_changes_between_members_as_percent_of_their_mean_size": 7.1}}}]}